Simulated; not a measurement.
{"formula": "MgHg4Se5", "space_group": "I-4m2", "property": "surface energy and work function", "of": {"face": "(1 0 3)", "terminations": ["Hg, with Se at 0.61 Å, Hg at 0.77 Å, Se at 1.38 Å, Hg at 1.54 Å, Se at 2.15 Å and Mg at 2.37 Å beneath it as cut", "Se, with Hg at 0.61 Å and Se at 0.90 Å beneath it as cut"]}, "method": {"name": "r²SCAN+rVV10 on a slab", "program": "dft", "known_error": "In our r²SCAN tests, work functions were 0.2 eV too low on average and up to 0.7 (37 faces of 16 crystals), and five elements' mean surface energies within 21% of measurement; compounds' are untested."}, "notes": ["The surface stress is rough: in our test on one face of a metal, it went from 0.8 to 1.9 N/m with the mesh and the thickness.", "The cut breaks 5.6 Hg–Se (2.66 to 2.67 Å) and 1.4 Mg–Se (2.57 Å) bonds per nm², for the two new faces together.", "The slab's two sides differ, so its energy and stress are their means, and any pair of numbers is in the order of the terminations.", "The slab is bare and stoichiometric. A learned potential (PET-OMat) chose its cut and starting positions, from which r²SCAN+rVV10 relaxed it, with its middle held. A reconstruction may have been missed, and no other thickness was tried.", "The values leave out spin–orbit coupling."], "caution": "Some of these results are doubtful; see the notes after them.", "structure": {"cell": {"a": 4.322, "c": 30.379}, "sites": [["Mg", "2a", 0, 0, 0], ["Hg", "4e", 0, 0, 0.199], ["Hg", "4e", 0, 0, 0.403], ["Se", "2c", 0, 0.5, 0.25], ["Se", "4f", 0, 0.5, 0.0457], ["Se", "4f", 0, 0.5, 0.6481]], "relaxed_in": "r²SCAN+rVV10", "starting_structure": "a calculated one, made by putting other elements into a structure from the Materials Project or the Crystallography Open Database and relaxing it with the learned potential PET-OMat", "slab": {"atoms": 30, "thickness_A": 11.9, "surface_cell": {"a": 4.32, "b": 16.66, "gamma": 97.5}}}, "values": {"mean_surface_energy_J_per_m2": 0.55, "work_function_eV": [4.42, 6.32], "mean_tensile_surface_stress_averaged_over_directions_N_per_m": 0.0, "outer_atoms_move_out_from_slab_middle_A": [{"Hg": -0.64}, {"Se": 0.05}]}, "ground_state": {"method": "r²SCAN+rVV10", "program": "dft", "energy_above_hull_meV_per_atom": 31, "magnetic_order": "none"}, "notes_on_the_results": {"notes": ["Relaxing moves Mg atoms by up to 1.3 Å, so the values are of a face that has rearranged, and may no longer end as it was cut.", "Another cut of this face gives 0.56 J/m², as the mean of its two sides.", "The remaining notes are on the crystal's structure and ground state.", "The ground state's bands, in r²SCAN+rVV10, touch or overlap only slightly, and that functional can close a real gap."]}, "run_times": {"this_property": ["The learned potential PET-OMat, first guess at the structure, which DFT may not use (10 atoms): 8 s on 4 vCPUs (Intel Xeon).", "The learned potential PET-OMat, screening and relaxations of candidate slabs, 3 runs (at most 112 atoms): from 62 s (1 face) to 6.8 min (14 faces) on 16 vCPUs (AMD EPYC), summing to 9.4 min.", "r²SCAN+rVV10 relaxation in a fixed cell, 6 runs (cell with vacuum): from 44 s (20 atoms, 36 k-points, 5 steps) to 2.6 min (30 atoms, 27 k-points, 6 steps) on 16 vCPUs (AMD EPYC), summing to 12 min.", "r²SCAN+rVV10 single point, 9 runs: from 41 s (20 atoms, 81 k-points, cell with vacuum) to 1.9 min (30 atoms, 52 k-points, cell with vacuum) on 16 vCPUs (AMD EPYC), summing to 14 min.", "r²SCAN+rVV10 single point with band energies, 4 runs (cell with vacuum): from 53 s (20 atoms, 81 k-points, bands at 20 k-points) to 2.8 min (30 atoms, 52 k-points, bands at 24 k-points) on 16 vCPUs (AMD EPYC), summing to 7.1 min.", "Together these used 11 vCPU-hours.", "These runs were for 6 cuts of its faces together."]}}